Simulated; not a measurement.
{"property": "binding of a point defect to a dislocation", "host": "SiC", "host_structure": "zinc-blende", "dislocation": "Lomer edge dislocation", "burgers_vector": "1/2⟨110⟩, 3.08 Å long", "line": "⟨110⟩", "glide_plane": "{001}", "core": "Si core", "form": "5/7 ring (rings as seen along the line)", "defect": "Nb in place of Si", "series": ["Substitutes for Si, and its vacancy, at the Lomer edge dislocation (Si core) in 3C-SiC, by defect", "Nb in place of Si at the dislocations of 3C-SiC, by dislocation"], "definition": "The defect's energy in the perfect crystal less that at its best place found at the core, each over the same cell without it, so that a positive value means attraction. The defect is defined by the atoms added and removed, and may take any shape. The main value has the Fermi level at the middle of each method's own gap, and on each side the charge that HSE06 makes stable there, among those found. The cores' own bands keep their filling.", "cell": "A periodic cell of 560 atoms, 12.3 Å long along the line, has two straight dislocations of opposite sign. Each lies 15 Å from the nearest other, and the cell was strained to cancel its mean stress, except along the line. The two cores are chemically unlike. One dislocation takes the defect.", "method": "Plane-wave PAW DFT in our DFT code, at 0 K, with no vibrations or spin–orbit coupling. Every run has a cutoff of 330 eV (the middle of its fade, and below the program's default for many elements) and Gaussian smearing of 0.01 eV. r²SCAN relaxed the structures, at its own lattice. The values in HSE06 and a dielectric-dependent r²SCAN hybrid (15.3% exact exchange, which is 1/ε∞ in r²SCAN) are single points on those. Each supercell's energy follows our DFT code's search for lower electronic states, magnetic ones included. The reference is a perfect supercell of 576 atoms with the same length along the line. Forces are under 0.02 eV/Å, at the k-point (¼, ¼, ¼). Charged cells have Kumagai and Oba's correction, with r²SCAN's static permittivity (a mean of 9.8), and the two cells are aligned by the potential at the atoms farthest from the cores. A charge counts only where our own test finds its carriers bound to the defect, and not spread through the cell or along a core. A carrier that only a hybrid's own relaxation would trap is missed.", "search": "At the core the learned potential PET-MAD made 53 relaxations, from unlike sites and from random leaps. At each charge of the main search another learned potential relaxed 29 starts. DFT relaxed 11 structures: the lowest of those and some sites picked for their strain or bonding, and at other charges its own lowest and some with a bond opened. The perfect crystal was searched likewise, with 3 in DFT.", "known_errors": "This kind of calculation missed its small check against measurements. In Si, r²SCAN binds neutral O 44% and neutral B 90% more strongly than measured, and neutral Au 53% more weakly, though measurements average over sites. A weaker check of sites, mostly against images of nitride alloys, passed with 9 of 10: in eight cases in GaN, AlN and diamond (four from one experiment) r²SCAN puts the solute on the observed side of the core, as its size alone would, and in GaN it picks the dislocation that gathers more Al, but not the one that gathers more Mg. Binding energies in other hosts, and the charge levels, are unchecked. In 15 repeats, a cell with 1.8 times the atoms changed r²SCAN's binding by 0.025 eV (3%) on average, and by up to 0.08 eV (20%) for a charged dopant in GaAs. In 5, a longer line changed it by 0.016 eV (1%) on average. In 29 random cases, two searches from different seeds, one twice as wide and neither with exchanges of atoms, gave main values within 0.05 eV in 25. For a vacancy and an interstitial in SiC they differed by 0.6 and 0.7 eV (19 and 66%). In 6 cases the energy at some charge differed by over 0.1 eV, so the other charges and the levels are less sure. On 67 bindings in 14 semiconductors, r²SCAN in VASP differed by 0.024 eV (2%) on average, and at most by 0.18 eV (43%), for Cu in InP. That leaves out five in which VASP ended in another spin state, and those in which it gave no value. In 58 tests of r²SCAN, PBEsol and RPBE on small cells, these settings gave forces within 0.5% of those at 600 eV with the default cores.", "doubts": ["Some of these results are doubtful; see the notes after them."], "charge": {"at_the_core": 1, "in_the_perfect_crystal": 1}, "binding_energy_eV": {"r²SCAN": 1.51, "HSE06": 1.47, "dielectric-dependent r²SCAN hybrid": 1.52}, "agreement": "All find attraction. They span 0.05 eV, or 3% of their mean size.", "by_charge": {"+1": {"r²SCAN at the core": "4 C at 2.04–2.24 Å, 0.0 μB", "r²SCAN in the perfect crystal": "4 C at 2.02 Å, 0.0 μB", "binding_eV": {"r²SCAN": 1.51, "HSE06": 1.47}}, "0": {"r²SCAN at the core": "4 C at 2.10–2.26 Å, 1.0 μB", "r²SCAN in the perfect crystal": "leaves electrons in a band"}, "−1": {"r²SCAN at the core": "leaves electrons in a band", "r²SCAN in the perfect crystal": "leaves electrons in a band"}}, "charge_levels": {"about": "Transitions between the charges that count, in eV above the perfect crystal's valence edge, so with no shallow, hydrogen-like ones. HSE06 has only the charges that r²SCAN makes stable in or near its gap, at the core or in the crystal. The core's are given only within the window in which the clean core stays neutral, as judged by the clean array's bands and by opening a bond to trap two carriers.", "r²SCAN": {"crystal's_gap": 1.72, "in_the_perfect_crystal": "none found", "window": [0.34, 1.66], "at_the_core": {"+1/0": 1.41}, "binding_eV_with_the_Fermi_level_at_the_window's_ends": [1.51, 1.76]}, "HSE06": {"crystal's_gap": 2.23, "in_the_perfect_crystal": "none found", "window": [0.34, 2.18], "at_the_core": {"+1/0": 1.72}, "binding_eV_with_the_Fermi_level_at_the_window's_ends": [1.47, 1.93]}}, "structures_in_r²SCAN": {"about": "Of the main states. Atoms are given in Å from the guest, with z along the line, and at the core y normal to {001}. The crystal's nearest neighbours are 1.89 Å apart. A Löwdin charge depends on its basis, and suits only a comparison of the two places.", "clean_core": {"period_ang": 3.08, "in_6.16_ang_of_line": {"rings_of_3_4_5_or_7_atoms": {"5": 4, "7": 4}, "atoms_without_their_four_usual_neighbours": {"Si bonded to 3 C and 1 Si": 4}}, "shortest_and_longest_bonds_ang": {"Si–C": [1.8, 2.18], "Si–Si": [2.3, 2.3]}, "least_and_greatest_bond_angle_deg": [97, 129]}, "at_the_core": {"ang_from_the_core's_middle": 1.8, "side": "level with its middle", "clean_site's_Voronoi_volume_percent_over_the_crystal's": 14.5, "clean_site's_neighbours": {"C": 4}, "electron's_potential_energy_at_the_clean_site_over_the_far_atoms'_eV": -0.41, "nearest_atoms": "4 C at 2.04–2.24 Å", "ang_off_its_site": 0.16, "host_atoms_that_moved_over_0.3_bonds": 0, "Lowdin_charge_e": 1.23, "moment_added_to_the_cell_muB": 0.0, "charge_correction_eV": 0.11, "atoms": ["Nb 0.00 0.00 0.00", "C -0.58 -1.12 1.60", "C -0.58 -1.12 -1.60", "C -1.66 1.21 0.00", "C 1.99 1.03 0.00", "Si 0.64 -2.51 -1.54", "Si 0.64 -2.51 1.54", "Si -0.16 0.01 -3.11", "Si -0.16 0.01 3.11", "Si -1.48 2.33 -1.56", "Si -1.48 2.33 1.56", "Si 1.86 2.17 -1.55", "Si 1.86 2.17 1.55", "Si -3.38 0.13 0.00"]}, "in_the_perfect_crystal": {"nearest_atoms": "4 C at 2.02 Å", "ang_off_its_site": 0.0, "host_atoms_that_moved_over_0.3_bonds": 0, "Lowdin_charge_e": 1.21, "moment_added_to_the_cell_muB": 0.0, "charge_correction_eV": 0.11, "atoms": ["Nb 0.00 0.00 0.00", "C 0.96 -0.68 1.65", "C 0.96 -0.68 -1.65", "C 0.00 2.02 0.00", "C -1.91 -0.68 0.00", "Si -0.01 0.01 -3.13", "Si -0.01 0.01 3.13", "Si -0.91 2.55 -1.57", "Si -2.71 0.01 -1.57", "Si -0.91 2.55 1.57", "Si -2.71 0.01 1.57", "Si 1.82 2.55 0.00", "Si -1.80 -2.56 0.00", "Si 2.72 0.00 -1.56", "Si 2.72 0.00 1.56", "Si 0.90 -2.57 -1.56", "Si 0.90 -2.57 1.56"]}}, "notes_on_the_results": {"doubts": ["So whatever happens over about 5 Å from a core may owe more to the cell than to a lone dislocation."]}, "run_times": ["r²SCAN relaxation of the host alone in the dipole's cell, with a search for lower electronic states, in our DFT code (560 atoms): 261 s on 16 vCPUs (AMD EPYC).", "a search of a defect's sites and shapes, with the learned potential PET-MAD, 2 runs (560 to 576 atoms): 238 to 253 s each on 16 vCPUs (Intel Xeon).", "r²SCAN relaxation of the defect in the dipole's cell, with a search for lower electronic states, in our DFT code, 11 runs (560 atoms): 27 to 108 s each on one H100.", "relaxations with a learned potential, and not DFT, 6 runs (560 to 576 atoms): 4 to 9 s each on one shared H100.", "HSE06 single point of the defect in the dipole's cell, with a search for lower electronic states, in our DFT code, 2 runs (560 atoms): 48 to 93 s each on one H100.", "HSE06 single point of the host alone in the dipole's cell, with a search for lower electronic states, in our DFT code (560 atoms): 32 s on one H100.", "r²SCAN relaxation of carriers that the clean core traps, in the dipole's cell, with a search for lower electronic states, in our DFT code, 2 runs (560 atoms): 277 to 365 s each on 16 vCPUs (AMD EPYC).", "dielectric-dependent r²SCAN hybrid single point of the defect in the dipole's cell, with a search for lower electronic states, in our DFT code (560 atoms): 59 s on one H100.", "dielectric-dependent r²SCAN hybrid single point of the host alone in the dipole's cell, with a search for lower electronic states, in our DFT code (560 atoms): 39 s on one H200.", "r²SCAN relaxation of the host alone in the perfect supercell, with a search for lower electronic states, in our DFT code (576 atoms): 245 s on 16 vCPUs (AMD EPYC).", "r²SCAN relaxation of the defect in the perfect supercell, with a search for lower electronic states, in our DFT code, 3 runs (576 atoms): 23 to 43 s each on one H100.", "HSE06 single point of the defect in the perfect supercell, with a search for lower electronic states, in our DFT code (576 atoms): 33 s on one H100.", "HSE06 single point of the host alone in the perfect supercell, with a search for lower electronic states, in our DFT code (576 atoms): 29 s on one H200.", "dielectric-dependent r²SCAN hybrid single point of the defect in the perfect supercell, with a search for lower electronic states, in our DFT code (576 atoms): 42 s on one H100.", "dielectric-dependent r²SCAN hybrid single point of the host alone in the perfect supercell, with a search for lower electronic states, in our DFT code (576 atoms): 36 s on one H200."]}